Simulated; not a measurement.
{"formula": "NaN3", "space_group": "R-3m", "property": "electric field gradients and quadrupole couplings", "method": {"name": "r²SCAN", "program": "dft", "known_error": "In our tests on 74 crystals, 83 quadrupole couplings of various elements lay typically 10% from the measured ones, and within 25% four times in five, though small ones can be far off."}, "notes": ["The gradients are for atoms at rest. Vzz is the tensor's principal value of largest size. A coupling is the size of eQVzz/h, for the isotope's tabulated quadrupole moment Q (Stone, IAEA, INDC(NDS)-0833, 2021). A site's number counts its element's sites in the structure's order.", "The remaining notes are on the crystal's structure and ground state.", "r²SCAN makes azides too stable beside N₂. So an azide can seem stable though the real one would release energy by giving off N₂.", "The gap in r²SCAN is typically 20 to 30% too narrow, by our tests."], "structure": {"cell": {"a": 3.61, "c": 15.253}, "sites": [["Na", "3a", 0, 0, 0], ["N", "3b", 0, 0, 0.5], ["N", "6c", 0, 0, 0.4231]], "relaxed_in": "r²SCAN", "starting_structure": "a calculated one from the Materials Project"}, "values": {"sites": {"Na": {"Vzz_1e21_V_per_m2": 0.188, "asymmetry": 0.0, "Vzz_axis": "along c", "isotope": "23Na", "quadrupole_coupling_size_MHz": 0.472, "highest_NQR_line_MHz": 0.236}, "N1": {"Vzz_1e21_V_per_m2": -1.56, "asymmetry": 0.0, "isotope": "14N", "quadrupole_coupling_size_MHz": 0.773, "highest_NQR_line_MHz": 0.58}, "N2": {"Vzz_1e21_V_per_m2": 4.51, "asymmetry": 0.0, "isotope": "14N", "quadrupole_coupling_size_MHz": 2.23, "highest_NQR_line_MHz": 1.67}}}, "ground_state": {"method": "r²SCAN", "program": "dft", "energy_above_hull_meV_per_atom": 0, "magnetic_order": "none"}, "notes_on_the_results": {"notes": ["The remaining notes are on the crystal's structure and ground state.", "The crystal's relaxation began in space group R3m with 4 atoms in the primitive cell, and ended within 0.03 Å of the higher symmetry of space group R-3m."]}, "run_times": {"this_property": ["r²SCAN single point with electric field gradients (4 atoms, 700 k-points): 3 s on 4 vCPUs (AMD EPYC)."]}}